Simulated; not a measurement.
{"film": "amorphous In–Ga–Zn oxide (In:Ga:Zn = 5:1:3)", "defect": "one F in place of an O", "series": "F atoms in place of O in amorphous In–Ga–Zn oxide (In:Ga:Zn = 5:1:3), from site to site", "method": "Plane-wave PAW DFT in our DFT code, at the one k-point (¼, ¼, ¼) and at the film's own fixed lattice. r²SCAN found the structures, with the middle of a smooth cutoff at 330 eV in the searches and then at 540 eV. HSE06, DD-PBE0 and HISS are single points at those structures, at 510 eV. DD-PBE0 has 1/ε∞ = 0.255 of exact exchange, by the film's calculated ε∞, and HISS is a double range-separated hybrid. An even number of electrons was relaxed without spin, and then tested for a lower magnetic state in r²SCAN, but not in the hybrids. \"HSE06, relaxed\" is no single point, but has each structure converged again in HSE06. At each charge DFT relaxed starting structures about the site. Where a first round of those gave a form of the wanted sort, with an even number of electrons, a learned potential proposed more. The lowest form of that sort was taken, which needn't be the lowest in the cell. Where hops were searched, it then settled, step by step, into any lower minimum that it reaches with its charge kept, either over less than 0.2 eV or, if that minimum is no hop away, by a way no higher than its lowest hop. The film wasn't annealed about it. At +1 it's the ion F⁻ at the chosen O's site, or within 2.5 Å of it. At −1, r²SCAN searched for a form that traps two further electrons on metals, of which one lies within 4.2 Å of that site or of the ion. Where there is none, or the level (+1/−1) lies over the conduction edge, it's a shallow donor as far as this search shows, and any such trap is at most metastable. Its starts had the ion at or beside its site, so that form and level are for an ion that has had no time to diffuse away. Parting into a neutral vacancy and a distant ion is often lower, and is estimated apart, where both were calculated. That adds the vacancy's formation energy to that of the added ion that is its cell's lowest in r²SCAN, with no interaction or barrier. Charge 0 wasn't searched, since all three traps of one electron that we tested gave it to the band in a larger cell. A formation energy has the Fermi level at the same method's conduction edge, counts F from ½F₂ and O from ½O₂ at rest, and has Kumagai and Oba's correction for a charge's images. A level (q/q′) is the Fermi level at which those charges' lowest forms tie. Unless they say otherwise, levels are counted from the same method's conduction edge in the perfect cell, with its atoms at rest, so a positive one is in the band. The valence edge is that cell's highest filled level, and a level under it means that the holes would rather be in the band. Two charges' forms may lie at different places, and what is calculated from both then includes the energy of that move. The edges are from a 2×2×2 mesh through Γ. Electrons that spread over more than a quarter of the atoms are the band's, and give no value. Atoms' charges and spins, lengths and harmonic wavenumbers are r²SCAN's, the last with all but the defect's own atoms held. A free energy adds the ideal gases, those atoms' modes and an O₂'s spin states, less the chosen O's three modes for each O of the film that those atoms include or replace, and no other change in the film's vibrations or edges. To see whether the glass itself had relaxed, each of r²SCAN's forms was undone and relaxed, which can miss a gain. A form one hop away wasn't, and may include one. It's the end of a hop that was recorded, and others may end lower. In, Ga and Zn count as bonded to O, F or N within 2.65, 2.35 and 2.5 Å, and to Cl within 0.35 more. Two anions are bonded within 2.1 Å, or 2.3 with Cl. A metal's count of O leaves out an added O₂. Its bond to O is broken or made if it passes that length by 0.15 Å on both sides. Coordinates are in Å from the middle of the defect's anions, or from the O that has most of a lone hole, as are a form's distances to the chosen site and to other forms. The film's change leaves out any atom that is added or taken out, with its bonds.", "film's_making": "The film is modelled by 6 cubic, periodic and stoichiometric cells of 168 atoms, with no surface and no hydrogen of their own. A learned potential cooled each from a melt, at 10 K/ps from 1,900 to 700 K, at no pressure. 2 more of this film's cells were dropped for beginning to crystallise. r²SCAN relaxed the cells to zero pressure, though a cube keeps a shear stress of about 1 GPa, and aged them: it put a vacancy (neutral, and +2) or a proton at each O, or a hydride beside each metal atom, relaxed, undid that and relaxed again, and kept any form that was over 0.04 eV lower with no O–O or metal–metal bond. A wider search can still find lower ones. A sputtered or ALD film isn't made so, and its structure may differ.", "known_errors": "At 30 sites of ten such defects in three compositions, r²SCAN's search was repeated with up to twice the starts and other random shakes. Of their 55 forms, 51 kept their energy within 0.05 eV. The other four differed by 0.3 to 0.5 eV (20 to 35% of r²SCAN's mean gap), two each way, so a search can miss a lower form. The two that fell were among the five traps beside F or Cl, so the level (+1/−1) may well be too high, there by 0.15 eV. In cells four times as large, relaxed again in r²SCAN at the lower cutoff and with no new search, 55 formation energies moved by 0.13 eV, and 39 levels by 0.12 (root mean squares; both about 9% of that gap). Those of charged added O, of two holes and of two trapped electrons moved by up to 0.5. At the same structures, 16 r²SCAN levels differed in VASP by 0.04 eV, and 47 formation energies by 0.08 (root mean squares; 3 and 6% of that gap). From each method's conduction edge, 27 two-electron levels of added O, and of N, F or Cl in an O's place, lay on average 0.60 eV higher in r²SCAN than in the RPA with G₀W₀'s edge, and 0.42 higher in HSE06 (20 and 14% of G₀W₀'s gap). DD-PBE0's and HISS's differed from the RPA's by 2 and 4% of it (root mean squares).", "lab_check": "No energy or level of this defect in an amorphous film was compared with a measurement, so those and their trends with composition are unchecked. In crystals, the enthalpies of making ZnF₂ and GaF₃ from their metals' oxides and F₂, with O₂ given off, were compared with measured ones, at 298 K and with r²SCAN's harmonic modes. HSE06's were 2.5% off (0.05 eV for each F; a root mean square), within our bar of 0.2 eV, r²SCAN's and DD-PBE0's 3%, and HISS's 6%. In crystalline In₂O₃ and ZnO, r²SCAN's search found no form that traps further electrons. That agrees with measured films of In₂O₃ and (Mg,Zn)O, in which F is a shallow donor, though most of their F gives no carrier. HSE06's gap of amorphous InGaZnO₄ is 21% under measured ones, and DD-PBE0's and HISS's are 8 to 9% over.", "cell": {"atoms": "In40 Ga8 Zn24 O96", "side_Å": 12.97, "film's_density_g/cm³": 6.31}, "site": "cell 2, site 94 (In3Zn), an O that was chosen at random, apart from its cell's others", "that_O_in_the_perfect_film": {"its_metals_(and_how_many_O_each_has)": "In at 2.07 Å (6 O), Zn at 2.15 Å (5 O), In at 2.23 Å (6 O), In at 2.34 Å (6 O)", "Bader_charge_e": -1.27, "electron's_potential_energy_over_the_mean_at_O_eV": 0.31, "atoms_within_3.5_Å_of_it_xyz": "O 0.00 0.00 0.00; In 0.97 -1.82 -0.21; Zn -0.42 -0.35 2.08; In -0.07 1.34 -1.79; In -2.29 -0.45 0.07; O -2.13 1.41 -0.95; O -1.52 -2.33 -0.78; O 0.85 -1.91 2.00; O -2.19 1.00 1.77; O -0.81 -0.33 -2.96; O -2.07 -1.64 1.95; O 0.80 3.15 -0.96"}, "cell's_gap_eV": {"r²SCAN": 1.18, "HSE06": 2.23, "DD-PBE0": 2.97, "HISS": 3.12, "HSE06, relaxed": 2.28}, "calculated_static_permittivity_in_the_correction": 14.3, "charges": [{"charge": "+1", "starting_structures": "25", "it_is": "a fluoride ion", "its_anions": [{"atom": "F", "its_metals_(and_how_many_O_each_has)": "In at 2.11 Å (5 O), In at 2.21 Å (5 O)", "Bader_charge_e": -0.79}], "from_the_chosen_site_Å": 0.52, "film's_change": {"furthest_move": "Zn by 0.44 Å", "bonds_broken": "1 In–O"}, "atoms_within_3.5_Å_xyz": "F 0.00 0.00 0.00; In 0.48 -2.05 0.04; In -0.47 1.30 -1.73; O -2.45 1.16 -0.68; O -1.81 -2.29 -0.37; In -2.87 -0.61 0.40; Zn -1.09 -0.66 2.68; O -1.14 -0.49 -2.70; O 0.30 -2.00 2.21; O 0.41 3.00 -0.73; O 3.00 0.81 -0.83; O 2.62 -1.90 0.42; O -2.57 0.78 2.02; O 0.40 -2.69 -2.09", "its_own_atoms'_wavenumbers_cm⁻¹": [395, 234, 151], "formation_energy_eV": {"r²SCAN": -1.92, "HSE06": -1.78, "DD-PBE0": -1.47, "HISS": -1.51, "HSE06, relaxed": -1.74}, "of_which_the_images'_correction_in_r²SCAN_eV": 0.1, "to_add_for_a_free_energy_eV": {"against": "1 bar of F₂ and 0.2 bar of O₂", "100 °C": -0.06, "250 °C": -0.09, "400 °C": -0.12}}, {"charge": "−1", "starting_structures": "42, of which 30 shared their charge with a band, or had no bond to hold it", "it_is": "a fluoride ion, with two electrons trapped near it", "its_anions": [{"atom": "F", "its_metals_(and_how_many_O_each_has)": "Zn at 2.20 Å (4 O), In at 2.21 Å (5 O), In at 2.51 Å (4 O)", "Bader_charge_e": -0.81}], "trapped_electrons": {"of_the_highest_filled_level": "In with 5 O has 18% (and gains 0.52 e), In with 4 O has 17% (and gains 0.48 e)", "closest_of_those_metals": "In–In at 2.88 Å, against 3.67 in the perfect film"}, "from_the_chosen_site_Å": 1.5, "film's_change": {"furthest_move": "Zn by 1.06 Å", "move_over_0.5_Å": "1 Zn, 2 O and 3 In", "bonds_broken": "3 In–O and 1 Zn–O", "bonds_made": "1 Zn–O"}, "atoms_within_3.5_Å_xyz": "F 0.00 0.00 0.00; Zn -0.74 -1.53 1.39; In -1.76 1.29 -0.34; In 0.36 -0.40 -2.45; O -2.44 -0.33 0.92; O 0.77 1.91 -1.82; O -2.04 -0.11 -1.91; O 0.06 -0.52 2.80; O -1.28 2.42 1.45; Zn 1.70 2.60 -0.13; O 2.79 -0.50 1.52; Zn -1.25 0.96 2.81; O 0.55 -3.03 1.08; In 0.71 -2.96 -1.18; In -2.73 -1.73 -0.69", "its_own_atoms'_wavenumbers_cm⁻¹": [304, 245, 158], "trapped_electrons'_Kohn–Sham_level_from_the_conduction_edge_eV": {"r²SCAN": -0.09, "HSE06": -0.59, "DD-PBE0": -1.26, "HISS": -1.01, "HSE06, relaxed": -0.76}, "formation_energy_eV": {"r²SCAN": 0.41, "HSE06": 0.3, "DD-PBE0": 0.0, "HISS": 0.19, "HSE06, relaxed": 0.26}, "of_which_the_images'_correction_in_r²SCAN_eV": 0.06, "to_add_for_a_free_energy_eV": {"against": "1 bar of F₂ and 0.2 bar of O₂"}}], "between_the_charges'_forms_in_r²SCAN_Å": {"+1 and −1": 1.6}, "levels_from_the_conduction_edge_eV": {"(+1/−1)": {"r²SCAN": 1.16, "HSE06": 1.04, "DD-PBE0": 0.73, "HISS": 0.85, "HSE06, relaxed": 1.0}}, "stablest_of_these_charges_at_the_conduction_edge,_before_any_hop": {"r²SCAN": "+1", "HSE06": "+1", "DD-PBE0": "+1", "HISS": "+1", "HSE06, relaxed": "+1"}, "those_methods_agree_on_it": true, "notes": ["At charge −1, in r²SCAN, the highest filled level lies over the conduction edge or within 0.3 eV of it, so in a larger cell the band may take its electrons.", "At charge −1, the film doesn't go back once the defect is undone, but in r²SCAN stays 0.20 eV over where it began.", "In r²SCAN, HSE06, DD-PBE0, HISS and relaxed HSE06 it's a shallow donor here, unless the ion can leave its site behind, and this form at −1 is at most metastable."], "note_on_the_runs": "A run of rough relaxations has up to four, with the time of all and the steps of the longest.", "run_times": ["rough r²SCAN relaxations of a search, in our DFT code, 29 runs (168 atoms): 171 to 2,495 s each on 4 vCPUs (AMD EPYC, Intel Xeon).", "relaxations with a learned potential, and not DFT (168 atoms): 6 s on one shared H100.", "r²SCAN relaxation and single point, in our DFT code, 4 runs (168 atoms): 330 to 469 s each on 8 vCPUs (AMD EPYC 9755, Intel Xeon).", "single points in HSE06, DD-PBE0, HISS, with the search for lower states, in our DFT code, 2 runs (168 atoms): 41 to 42 s each on one H100.", "HSE06 relaxation and single point, in our DFT code, 2 runs (168 atoms): 23 to 24 s each on one H100.", "r²SCAN force constants by finite differences, in our DFT code, 3 runs (168 atoms): 277 to 428 s each on 8 vCPUs (AMD EPYC 9755, Intel Xeon).", "the molecule F₂ in each method, with its modes, in our DFT code (2 atoms): 210 s on 8 vCPUs (AMD EPYC 9755).", "the molecule O₂ in each method, in our DFT code (2 atoms): 43 s on one H200.", "rough r²SCAN relaxations of a search, in our DFT code (168 atoms): 31 s on 8 vCPUs (AMD EPYC).", "single points in HSE06, DD-PBE0, HISS, with the search for lower states, in our DFT code (168 atoms): 52 s on one H200.", "HSE06 relaxation and single point, in our DFT code (168 atoms): 25 s on one H200.", "single points in r²SCAN, HSE06, DD-PBE0, HISS, with the search for lower states, in our DFT code (168 atoms): 128 s on one H200.", "single points in HSE06, with the search for lower states, in our DFT code (168 atoms): 43 s on one H200."]}